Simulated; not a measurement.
{"material": "AgTa₀.₅Nb₀.₅O₃/KNbO₃ on SrTiO₃(001)", "family": "junctions of perovskite oxides", "design": {"substrate": "SrTiO3", "face": "001", "first": "AgTa0.5Nb0.5O3", "second": "KNbO3"}, "junction": "AgTa₀.₅Nb₀.₅O₃/KNbO₃ on SrTiO₃(001)", "structure": "perovskite", "substrate": "SrTiO₃", "face": "(001)", "method": {"program": "dft", "version": "0.2.0 for most permittivities and relaxations of superlattices", "settings": "PAW at 520 eV. Each layer is relaxed in r²SCAN as a strained bulk crystal. Its band edges are those of a dielectric-dependent hybrid, which is PBE0 with its share of exact exchange set once to the inverse of the layer's electronic permittivity in r²SCAN. r²SCAN adds the shifts from a finer k-mesh and from spin–orbit coupling. The potentials at the atoms of an r²SCAN superlattice line up the two layers, whose middles are held while the interfaces relax, and the barriers are the mean of its two interfaces'."}, "check_against_measurements": {"summary": "The barrier for holes was compared with five measured junctions (Schafranek et al., 2011; Treske et al., 2015; Baniecki et al., 2017; Kim et al., 2019; Hoffmann et al., 2026), which are too few for a verdict. Two of the five are photoemission values that their authors think 0.3 and 0.4 eV too small, and two more junctions were left out since laboratories disagree. Its mean error was 0.58 eV in a value, more than the measured values' mean size of 0.34 eV, and 0.43 eV in a change between two junctions, which beats predicting no change (0.73 eV) only through one of the five. Two barriers calculated as 1.1 eV were measured as 0.16 and 0.30 eV, and one calculated as −0.54 eV as 0.15 eV. HSE06, which hadn't been chosen beforehand, did better on the same five, with 0.37 eV in a value and 0.16 eV in a change. The barrier for electrons did worse than predicting no change, with a mean error of 1.2 eV on six junctions, whose values were derived from valence offsets and gaps, or from tunnelling fits that their authors call underestimates (Kim et al., 2017 and 2019; Cho et al., 2021). Alloys and the gaps are unchecked.", "properties": {"barrier for holes": {"bar": "missed, with too few cases, an error in a change of 0.43 eV, against a bar of 0.35 and 0.73 for predicting no change, and an error in a value of 0.58 eV, against a bar of 0.17", "least_change_taken_as_resolved": "0.75 eV"}}, "failed": {"barrier for electrons": "an error in a change of 0.83 eV, against a bar of 0.13 and 0.27 for predicting no change"}}, "warnings": "An alloy is one small ordered cell, the interfaces are undoped, and the atoms don't vibrate. Whether a layer could be grown, or would relax its strain, separate or take another structure, is untested. Each bulk layer keeps a centre of inversion, so a ferroelectric is calculated unpolarised. The superlattice's free planes can polarise. In five junctions with a titanate, barring their moves in the plane changed the r²SCAN line-up by up to 0.05 eV. Relaxed in the DFT code's r²SCAN, eleven alloys' lattice constants lay from 0.1% below to 0.8% above the interpolated ones, so an alloy's strains can be out by that much. Two B cations in equal amounts are in rock-salt order, whose gap may be far from a random alloy's. The layers share an AO plane at one interface and a BO₂ plane at the other, and the barriers are the mean of the two. Those planes leave no charge even where the cations' valences differ, so any electron gas is left out.", "definitions": "The barrier for electrons is the second layer's conduction edge less the first's, and that for holes is the first's valence edge less the second's. Of the four methods, the last is the result, and the only one that the check against measurements speaks of. The substrate only sets the lattice in the plane. Strain is positive under tension, against a lattice that in an alloy is interpolated linearly between calculated ones.", "barriers_from_the_first_layer_into_the_second_eV": {"r²SCAN": {"electrons": -0.377, "holes": 0.599}, "HSE06": {"electrons": -0.426, "holes": 0.483}, "dielectric-dependent hybrid": {"electrons": -0.359, "holes": 0.679}, "that hybrid with spin–orbit coupling": {"electrons": -0.39, "holes": 0.738}}, "calculated_alignment": "staggered (type II)", "layers": [{"material": "AgTa₀.₅Nb₀.₅O₃", "is_an_ordered_model_of_an_alloy": true, "strains_along_the_cell_vectors_in_the_plane_percent": [-0.54, -0.54], "principal_strains_in_the_plane_percent": [-0.54, -0.54], "strain_along_the_growth_percent": 0.5, "mean_bonds_A": {"Ta–O": 1.987, "Nb–O": 1.99}, "mean_B_O_B_angles_degrees": {"in the plane": 158.9, "across the plane": 164.0}, "electronic_permittivity_r2scan": 6.57, "share_of_exact_exchange": 0.152, "orbitals_of_the_edges_r2scan": {"valence": {"O 2p": 0.424, "Ag 4d": 0.575}, "conduction": {"Ta 5d": 0.41, "Nb 4d": 0.581}}, "gap_eV": {"r²SCAN": 1.78, "HSE06": 2.838, "dielectric-dependent hybrid": 2.708, "that hybrid with spin–orbit coupling": 2.636}, "structure_before_relaxing_A": {"symbols": ["O", "O", "O", "O", "O", "O", "O", "O", "O", "O", "O", "O", "Ta", "Nb", "Nb", "Ta", "Ag", "Ag", "Ag", "Ag"], "cell": [[5.524, 0.0, 0.0], [0.0, 5.524, 0.0], [0.0, 0.0, 7.880568]], "positions": [[1.2429, 1.5191, -0.197003], [4.0049, 1.2429, 0.197003], [1.5191, 4.2811, -0.197003], [4.2811, 4.0049, 0.197003], [0.276216, 0.0, 1.970142], [2.485784, 2.762, 1.970142], [1.2429, 1.5191, 4.137287], [4.0049, 1.2429, 3.743281], [1.5191, 4.2811, 4.137287], [4.2811, 4.0049, 3.743281], [-0.276216, 0.0, 5.910426], [3.038216, 2.762, 5.910426], [0.0, 0.0, 0.0], [2.762, 2.762, 0.0], [0.0, 0.0, 3.940284], [2.762, 2.762, 3.940284], [2.762, 0.0, 1.970142], [0.0, 2.762, 1.970142], [2.762, 0.0, 5.910426], [0.0, 2.762, 5.910426]]}, "structure_after_relaxing_A": {"symbols": ["O", "O", "O", "O", "O", "O", "O", "O", "O", "O", "O", "O", "Ta", "Nb", "Nb", "Ta", "Ag", "Ag", "Ag", "Ag"], "cell": [[5.524, 0.0, 0.0], [0.0, 5.524, 0.0], [-0.001739, 0.0, 7.894631]], "positions": [[1.160959, 1.595834, 7.697716], [3.926357, 1.16517, 0.196089], [1.595904, 4.35883, 7.698542], [4.361302, 3.928166, 0.196915], [0.2727, 0.052373, 1.971662], [2.48843, 2.814373, 1.975653], [1.163488, 1.59683, 4.143404], [3.923829, 1.166166, 3.750401], [1.598433, 4.357834, 4.14423], [4.358773, 3.92717, 3.751227], [5.249561, -0.052373, 5.922969], [3.033831, 2.709627, 5.918977], [0.0, 0.0, -0.0], [2.762, 2.762, -0.0], [-0.000869, 0.0, 3.947315], [2.761131, 2.762, 3.947315], [2.760373, -0.048429, 1.973018], [0.000758, 2.713571, 1.974297], [2.761889, 0.048429, 5.921612], [-0.002497, 2.810429, 5.920334]]}}, {"material": "KNbO₃", "is_an_ordered_model_of_an_alloy": false, "strains_along_the_cell_vectors_in_the_plane_percent": [-2.26, -2.26], "principal_strains_in_the_plane_percent": [-2.26, -2.26], "strain_along_the_growth_percent": 0.91, "mean_bonds_A": {"Nb–O": 1.974}, "mean_B_O_B_angles_degrees": {"in the plane": 179.7, "across the plane": 179.9}, "electronic_permittivity_r2scan": 5.63, "share_of_exact_exchange": 0.178, "orbitals_of_the_edges_r2scan": {"valence": {"O 2p": 0.999}, "conduction": {"Nb 4d": 1.0}}, "gap_eV": {"r²SCAN": 2.002, "HSE06": 2.894, "dielectric-dependent hybrid": 3.028, "that hybrid with spin–orbit coupling": 2.983}, "structure_before_relaxing_A": {"symbols": ["O", "O", "O", "O", "O", "O", "O", "O", "O", "O", "O", "O", "Nb", "Nb", "Nb", "Nb", "K", "K", "K", "K"], "cell": [[5.524, 0.0, 0.0], [0.0, 5.524, 0.0], [0.0, 0.0, 8.102603]], "positions": [[1.2429, 1.5191, -0.202594], [4.0049, 1.2429, 0.202594], [1.5191, 4.2811, -0.202594], [4.2811, 4.0049, 0.202594], [0.276161, 0.0, 2.025651], [2.485839, 2.762, 2.025651], [1.2429, 1.5191, 4.253895], [4.0049, 1.2429, 3.848708], [1.5191, 4.2811, 4.253895], [4.2811, 4.0049, 3.848708], [-0.276161, 0.0, 6.076952], [3.038161, 2.762, 6.076952], [0.0, 0.0, 0.0], [2.762, 2.762, 0.0], [0.0, 0.0, 4.051302], [2.762, 2.762, 4.051302], [2.762, 0.0, 2.025651], [0.0, 2.762, 2.025651], [2.762, 0.0, 6.076952], [0.0, 2.762, 6.076952]]}, "structure_after_relaxing_A": {"symbols": ["O", "O", "O", "O", "O", "O", "O", "O", "O", "O", "O", "O", "Nb", "Nb", "Nb", "Nb", "K", "K", "K", "K"], "cell": [[5.524, 0.0, 0.0], [0.0, 5.524, 0.0], [0.0, 0.0, 8.064634]], "positions": [[1.378053, 1.383935, 8.0637], [4.140053, 1.378065, 0.000934], [1.383947, 4.145935, 8.0637], [4.145947, 4.140065, 0.000934], [0.001094, 0.00026, 2.016159], [2.760906, 2.76226, 2.016159], [1.378053, 1.383935, 4.033251], [4.140053, 1.378065, 4.031383], [1.383947, 4.145935, 4.033251], [4.145947, 4.140065, 4.031383], [5.522906, -0.00026, 6.048476], [2.763094, 2.76174, 6.048476], [0.0, -0.0, 0.0], [2.762, 2.762, 0.0], [0.0, -0.0, 4.032317], [2.762, 2.762, 4.032317], [2.762119, 2.6e-05, 2.016159], [-0.000119, 2.762026, 2.016159], [2.761881, -2.6e-05, 6.048476], [0.000119, 2.761974, 6.048476]]}}], "superlattice": {"thicknesses_A": {"AgTa₀.₅Nb₀.₅O₃": 21.7, "KNbO₃": 26.2}, "atoms_held": [1, 3, 6, 8, 11, 14, 17, 20, 23, 26, 29, 31, 34, 36, 39, 42, 45, 48, 51, 53, 56, 59, 63, 66, 70, 73, 76, 79, 82, 85, 89, 92, 95, 98, 102, 105, 108, 111, 115, 118], "structure_before_relaxing_A": {"symbols": ["O", "O", "O", "O", "O", "O", "O", "O", "O", "O", "O", "O", "O", "O", "O", "O", "O", "O", "O", "O", "O", "O", "O", "O", "O", "O", "O", "O", "O", "O", "O", "O", "O", "Ta", "Ta", "Ta", "Nb", "Nb", "Nb", "Nb", "Nb", "Ta", "Ta", "Ta", "Ag", "Ag", "Ag", "Ag", "Ag", "Ag", "Ag", "Ag", "Ag", "Ag", "Ag", "O", "O", "O", "O", "O", "O", "O", "O", "O", "O", "O", "O", "O", "O", "O", "O", "O", "O", "O", "O", "O", "O", "O", "O", "O", "O", "O", "O", "O", "O", "O", "O", "O", "O", "O", "O", "O", "O", "O", "Nb", "Nb", "Nb", "Nb", "Nb", "Nb", "Nb", "Nb", "Nb", "Nb", "Nb", "Nb", "Nb", "K", "K", "K", "K", "K", "K", "K", "K", "K", "K", "K", "K", "K"], "cell": [[5.524, 0.0, 0.0], [0.0, 5.524, 0.0], [-0.004782, 0.0, 47.920296]], "positions": [[1.157916, 1.595834, 47.723381], [1.160959, 1.595834, 7.697716], [1.15922, 1.595834, 15.592347], [3.924618, 1.16517, 8.09072], [3.922879, 1.16517, 15.985351], [1.592861, 4.35883, 47.724207], [1.595904, 4.35883, 7.698542], [1.594165, 4.35883, 15.593173], [4.359563, 3.928166, 8.091546], [4.357824, 3.928166, 15.986177], [0.2727, 0.052373, 1.971662], [0.270961, 0.052373, 9.866293], [0.269222, 0.052373, 17.760924], [2.48843, 2.814373, 1.975653], [2.486691, 2.814373, 9.870284], [2.484952, 2.814373, 17.764915], [1.163488, 1.59683, 4.143404], [1.161749, 1.59683, 12.038035], [1.16001, 1.59683, 19.932666], [3.923829, 1.166166, 3.750401], [3.92209, 1.166166, 11.645032], [3.920351, 1.166166, 19.539663], [1.598433, 4.357834, 4.14423], [1.596694, 4.357834, 12.038861], [1.594955, 4.357834, 19.933492], [4.358773, 3.92717, 3.751227], [4.357034, 3.92717, 11.645858], [4.355295, 3.92717, 19.540489], [5.249561, 5.471627, 5.922969], [5.247822, 5.471627, 13.8176], [3.033831, 2.709627, 5.918977], [3.032092, 2.709627, 13.813608], [3.030353, 2.709627, 21.708239], [-0.0, 0.0, 0.0], [5.522261, 0.0, 7.894631], [5.520522, 0.0, 15.789262], [2.760261, 2.762, 7.894631], [2.758522, 2.762, 15.789262], [5.523131, 0.0, 3.947315], [5.521392, 0.0, 11.841946], [5.519653, 0.0, 19.736577], [2.761131, 2.762, 3.947315], [2.759392, 2.762, 11.841946], [2.757653, 2.762, 19.736577], [2.760373, 5.475571, 1.973018], [2.758634, 5.475571, 9.867649], [2.756895, 5.475571, 17.76228], [0.000758, 2.713571, 1.974297], [-0.000981, 2.713571, 9.868928], [5.52128, 2.713571, 17.763559], [2.761889, 0.048429, 5.921612], [2.76015, 0.048429, 13.816243], [5.521503, 2.810429, 5.920334], [5.519764, 2.810429, 13.814965], [5.518025, 2.810429, 21.709596], [1.373271, 1.383935, 23.72546], [1.373271, 1.383935, 31.790094], [1.373271, 1.383935, 39.854728], [4.135271, 1.378065, 23.727328], [4.135271, 1.378065, 31.791962], [4.135271, 1.378065, 39.856596], [4.140053, 1.378065, 0.000934], [1.379165, 4.145935, 23.72546], [1.379165, 4.145935, 31.790094], [1.379165, 4.145935, 39.854728], [4.141165, 4.140065, 23.727328], [4.141165, 4.140065, 31.791962], [4.141165, 4.140065, 39.856596], [4.145947, 4.140065, 0.000934], [5.520312, 0.00026, 25.742553], [5.520312, 0.00026, 33.807187], [-0.003688, 0.00026, 41.871821], [2.756124, 2.76226, 25.742553], [2.756124, 2.76226, 33.807187], [2.756124, 2.76226, 41.871821], [1.373271, 1.383935, 27.759645], [1.373271, 1.383935, 35.824279], [1.373271, 1.383935, 43.888913], [4.135271, 1.378065, 27.757777], [4.135271, 1.378065, 35.822411], [4.135271, 1.378065, 43.887045], [1.379165, 4.145935, 27.759645], [1.379165, 4.145935, 35.824279], [1.379165, 4.145935, 43.888913], [4.141165, 4.140065, 27.757777], [4.141165, 4.140065, 35.822411], [4.141165, 4.140065, 43.887045], [5.518124, 5.52374, 21.710236], [5.518124, 5.52374, 29.77487], [5.518124, 5.52374, 37.839504], [5.518124, 5.52374, 45.904138], [2.758312, 2.76174, 29.77487], [2.758312, 2.76174, 37.839504], [2.758312, 2.76174, 45.904138], [5.519218, 0.0, 23.726394], [5.519218, 0.0, 31.791028], [5.519218, 0.0, 39.855662], [2.757218, 2.762, 23.726394], [2.757218, 2.762, 31.791028], [2.757218, 2.762, 39.855662], [2.762, 2.762, -0.0], [5.519218, 0.0, 27.758711], [5.519218, 0.0, 35.823345], [5.519218, 0.0, 43.887979], [2.757218, 2.762, 27.758711], [2.757218, 2.762, 35.823345], [2.757218, 2.762, 43.887979], [2.757337, 2.6e-05, 25.742553], [2.757337, 2.6e-05, 33.807187], [2.757337, 2.6e-05, 41.871821], [5.519099, 2.762026, 25.742553], [5.519099, 2.762026, 33.807187], [5.519099, 2.762026, 41.871821], [2.757099, 5.523974, 21.710236], [2.757099, 5.523974, 29.77487], [2.757099, 5.523974, 37.839504], [2.757099, 5.523974, 45.904138], [5.519337, 2.761974, 29.77487], [5.519337, 2.761974, 37.839504], [5.519337, 2.761974, 45.904138]]}, "structure_after_relaxing_A": {"symbols": ["O", "O", "O", "O", "O", "O", "O", "O", "O", "O", "O", "O", "O", "O", "O", "O", "O", "O", "O", "O", "O", "O", "O", "O", "O", "O", "O", "O", "O", "O", "O", "O", "O", "Ta", "Ta", "Ta", "Nb", "Nb", "Nb", "Nb", "Nb", "Ta", "Ta", "Ta", "Ag", "Ag", "Ag", "Ag", "Ag", "Ag", "Ag", "Ag", "Ag", "Ag", "Ag", "O", "O", "O", "O", "O", "O", "O", "O", "O", "O", "O", "O", "O", "O", "O", "O", "O", "O", "O", "O", "O", "O", "O", "O", "O", "O", "O", "O", "O", "O", "O", "O", "O", "O", "O", "O", "O", "O", "O", "Nb", "Nb", "Nb", "Nb", "Nb", "Nb", "Nb", "Nb", "Nb", "Nb", "Nb", "Nb", "Nb", "K", "K", "K", "K", "K", "K", "K", "K", "K", "K", "K", "K", "K"], "cell": [[5.524, 0.0, 0.0], [0.0, 5.524, 0.0], [-0.004782, 0.0, 47.920296]], "positions": [[1.262957, 1.497115, 47.821652], [1.160959, 1.595834, 7.697716], [1.136126, 1.626117, 15.592783], [3.924618, 1.16517, 8.09072], [3.895787, 1.126966, 15.948824], [1.507745, 4.258142, 47.826598], [1.595904, 4.35883, 7.698542], [1.604218, 4.37035, 15.624895], [4.359563, 3.928166, 8.091546], [4.373262, 3.919948, 15.994556], [0.207137, 0.025861, 1.984227], [0.270961, 0.052373, 9.866293], [0.205745, 0.103772, 17.747784], [2.555507, 2.786448, 1.998957], [2.486691, 2.814373, 9.870284], [2.521891, 2.762725, 17.761666], [1.157093, 1.610046, 4.126981], [1.161749, 1.59683, 12.038035], [1.140953, 1.611748, 19.94285], [3.888008, 1.134958, 3.775782], [3.92209, 1.166166, 11.645032], [3.904045, 1.162555, 19.61212], [1.6225, 4.367945, 4.130155], [1.596694, 4.357834, 12.038861], [1.546866, 4.33773, 19.781339], [4.399122, 3.887711, 3.78037], [4.357034, 3.92717, 11.645858], [4.315122, 3.967723, 19.618149], [5.26274, 5.466476, 5.926859], [5.247822, 5.471627, 13.8176], [3.036365, 2.69332, 5.930461], [3.032092, 2.709627, 13.813608], [2.888192, 2.785001, 21.718616], [-0.009416, 0.047627, -0.051871], [5.522261, 0.0, 7.894631], [5.613428, 0.024814, 15.750729], [2.760261, 2.762, 7.894631], [2.862454, 2.740062, 15.818715], [5.501639, 0.106424, 3.926817], [5.521392, 0.0, 11.841946], [5.596252, 0.033602, 19.693342], [2.79351, 2.861151, 3.99017], [2.759392, 2.762, 11.841946], [2.818929, 2.758385, 19.763408], [2.718067, 5.544488, 1.959019], [2.758634, 5.475571, 9.867649], [2.808655, 5.444858, 17.763046], [0.021704, 2.777783, 1.955957], [-0.000981, 2.713571, 9.868928], [5.575853, 2.783279, 17.785427], [2.748077, 0.069409, 5.928886], [2.76015, 0.048429, 13.816243], [5.559007, 2.850676, 5.924252], [5.519764, 2.810429, 13.814965], [5.536339, 2.814671, 21.765203], [1.301778, 1.445675, 23.658273], [1.373271, 1.383935, 31.790094], [1.355366, 1.407954, 39.852465], [4.071202, 1.324487, 23.783749], [4.135271, 1.378065, 31.791962], [4.156157, 1.406289, 39.861484], [3.987626, 1.221142, 0.092036], [1.384092, 4.164803, 23.724513], [1.379165, 4.145935, 31.790094], [1.384775, 4.179773, 39.852788], [4.134834, 4.138253, 23.804791], [4.141165, 4.140065, 31.791962], [4.129038, 4.179414, 39.861674], [4.301167, 3.970178, 0.093775], [5.555541, 0.013441, 25.765662], [5.520312, 0.00026, 33.807187], [0.008374, 0.006766, 41.887675], [2.730106, 2.745867, 25.737652], [2.756124, 2.76226, 33.807187], [2.744578, 2.768138, 41.850122], [1.416693, 1.36407, 27.781305], [1.373271, 1.383935, 35.824279], [1.388977, 1.362331, 43.908904], [4.171437, 1.401222, 27.757691], [4.135271, 1.378065, 35.822411], [4.127663, 1.369031, 43.865389], [1.4077, 4.148677, 27.771045], [1.379165, 4.145935, 35.824279], [1.360487, 4.125089, 43.908373], [4.164714, 4.127435, 27.746925], [4.141165, 4.140065, 35.822411], [4.146981, 4.130744, 43.861752], [5.439825, 5.460697, 21.737624], [5.518814, 5.521622, 29.78591], [5.518124, 5.52374, 37.839504], [5.455181, 5.522907, 45.930021], [2.768647, 2.764016, 29.775444], [2.758312, 2.76174, 37.839504], [2.81276, 2.768476, 45.892468], [5.566384, 0.005294, 23.678755], [5.519218, 0.0, 31.791028], [5.520586, -0.034206, 39.802774], [2.819728, 2.76495, 23.786373], [2.757218, 2.762, 31.791028], [2.756988, 2.725517, 39.902676], [2.742537, 2.813083, 0.071027], [5.479867, 0.002789, 27.727875], [5.519218, 0.0, 35.823345], [5.513894, 0.051506, 43.814289], [2.715722, 2.762027, 27.800365], [2.757218, 2.762, 35.823345], [2.758671, 2.814333, 43.963104], [2.760048, -0.004061, 25.76103], [2.757337, 2.6e-05, 33.807187], [2.756887, 0.004723, 41.868013], [5.526963, 2.765095, 25.749436], [5.519099, 2.762026, 33.807187], [5.518376, 2.772328, 41.867502], [2.774728, 5.538499, 21.765423], [2.75308, 5.523487, 29.782188], [2.757099, 5.523974, 37.839504], [2.746144, 5.562061, 45.883604], [5.513008, 2.762632, 29.780997], [5.519337, 2.761974, 37.839504], [5.521561, 2.793805, 45.884023]]}}, "run_times": ["r²SCAN relaxation of a strained layer in the DFT code, 4 runs (20 atoms): 18 to 57 s each on 16 vCPUs (AMD EPYC, Intel Xeon).", "r²SCAN bands and permittivity of a strained layer in the DFT code, 2 runs (20 atoms): 104 to 132 s each on 16 vCPUs (Intel Xeon).", "r²SCAN, HSE06, dielectric-dependent hybrid and spin–orbit levels of a strained layer in the DFT code, 2 runs (20 atoms): 104 to 160 s each on 16 vCPUs (AMD EPYC, Intel Xeon).", "r²SCAN relaxation of the superlattice (120 atoms): 454 s on 16 vCPUs (Intel Xeon)."]}